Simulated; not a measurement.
{"formula": "FeSO4", "space_group": "Pnma", "property": "relaxed structure and ground state", "method": {"name": "rVV10", "program": "VASP 6.6.1", "in_general": "The crystal is relaxed with density functional theory in VASP, a plane-wave PAW code, using rVV10, a nonlocal van der Waals functional, with spin. DFT starts from a learned potential's guess (PET-MAD or PET-OMat) where that lies near the starting structure, and from the starting structure too where the guess goes far. A few collinear magnetic orders are tried wherever a moment survives, and the relaxation keeps the starting symmetry unless such an order lowers it. All this is at 0 K, for perfectly ordered crystals, without zero-point energy, spin–orbit coupling or a Hubbard U. VASP gives the energies, forces and stresses, and our own optimiser moves the atoms and the cell, with the stress corrected for the finite cutoff.", "caveats": ["This functional's exchange is a GGA's, which makes a magnetic insulator's gap far too narrow, or closes it. In our test rev-vdW-DF2 gave NiCl₂ 1.0 eV, where HSE06 gave 4.2."]}, "notes": ["This functional's exchange is a GGA's, which makes a magnetic insulator's gap far too narrow, or closes it. In our test rev-vdW-DF2 gave NiCl₂ 1.0 eV, where HSE06 gave 4.2."], "structure": {"cell": {"a": 8.802, "b": 6.802, "c": 4.829}, "sites": [["Fe", "4a", 0, 0, 0], ["S", "4c", 0.1776, 0.25, 0.476], ["O", "4c", 0.1224, 0.25, 0.7712], ["O", "4c", 0.3506, 0.25, 0.4645], ["O", "8d", 0.1248, 0.0669, 0.337]], "relaxed_in": "rVV10", "starting_structure": "a measured one from the Crystallography Open Database", "before_relaxation": {"space_group": "Pnma", "cell": {"a": 8.704, "b": 6.801, "c": 4.787}, "sites": [["Fe", "4a", 0, 0, 0], ["S", "4c", 0.1782, 0.25, 0.4766], ["O", "4c", 0.1222, 0.25, 0.7681], ["O", "4c", 0.3496, 0.25, 0.4686], ["O", "8d", 0.1259, 0.0708, 0.3377]]}}, "values": {"volume_Å3_per_atom": 12.05, "density_g_per_cm3": 3.49, "formation_energy_eV_per_atom": -1.284, "band_gap_eV": 0.36, "least_direct_gap_eV": 0.36, "magnetic_order": "antiferromagnetic", "net_spin_moment_μB_per_formula_unit": 0.0, "largest_atomic_spin_moment_μB": 3.3}, "measured": ["Measured at an unlisted temperature: a = 8.704 Å, b = 6.801 Å and c = 4.787 Å (Weil, Acta Crystallographica E, 2007; COD 2216658). The relaxed volume is 2.0% larger. In the measured cell, the relaxed fractional coordinates put every atom within 0.03 Å of its measured place."], "notes_on_the_results": {"notes": ["Relaxed FeSO₄: space group Pnma, 24 atoms in the primitive cell, 12.05 Å³ per atom, 3.49 g/cm³", "Neighbours: Fe has 6 O (2 at 2.02, 2 at 2.16 and 2 at 2.30 Å) [FeO₆ octahedron, uneven bonds, angles 75 to 105°]. S has 4 O (2 at 1.49, 1 at 1.51 and 1 at 1.52 Å). O1 has 1 S at 1.51 Å and 2 Fe at 2.30 Å. O2 has 1 S at 1.52 Å and 2 Fe at 2.16 Å. O3 has 1 S at 1.49 Å and 1 Fe at 2.02 Å (S–O–Fe 136°). The shortest Fe–Fe distance is 3.40 Å.", "Formation energy: −1.284 eV per atom, from ferromagnetic bcc Fe (space group Im-3m), orthorhombic S₈ (space group Fddd) and O₂ molecules.", "Magnetism: antiferromagnetic, with no net moment. Spins are parallel out to 4.83 Å, and opposed in all of the Fe–Fe pairs at 5.02 Å and in none at 5.91 Å. The spins form alternating (100) layers, 4.4 Å apart. The moments within atomic spheres, whose radii are about 0.4 of each atom's shortest bond and so grow with it, are Fe ±3.30, O1 ±0.05, O2 ±0.04, O3 ±0.04 μB.", "No state is clearly lower than this one, of those found from 13 collinear starts. On the structure relaxed from parallel spins, rougher runs with fewer k-points give the states these energies in meV per Fe, by the share of Fe–Fe pairs that are opposed: none at 3.40 Å, all at 4.83 Å and half at 5.02 Å, −14.6; this order (none at 3.40 Å, none at 4.83 Å and all at 5.02 Å), −12.4; all at 3.40 Å, none at 4.83 Å and none at 5.02 Å, −11.0; half at 3.40 Å, none at 4.83 Å and all at 5.02 Å, −7.3; parallel, 0. With the full k-points, and relaxed only where that promised a gain, this state lies 12.3 meV per Fe below parallel spins. Relaxing this order promised next to no gain, so its structure is the one to which the parallel start relaxed. The list leaves out further states, from −6.6 up.", "Band gap (rVV10): 0.36 eV, direct, at the zone-boundary point k = (0, 0, 0.5). The valence bands are as high at the zone-boundary point k = (0.5, 0, 0), to within 0.01 eV. Here k is in the reciprocal axes of the conventional cell."]}, "run_times": {"this_calculation": ["VASP, rVV10 single point, 20 runs: from 50 s (24 atoms, 36 k-points, light settings) to 27 min (48 atoms, 48 k-points, spin-polarised) on 32 vCPUs, summing to 2.4 h.", "The learned potential PET-OMat, finite-difference Hessian to precondition DFT's relaxation (24 atoms): 9 s on 4 vCPUs (Intel Xeon).", "VASP, rVV10 relaxation (24 atoms, 36 k-points, spin-polarised, 4 steps): 8.4 min on 32 vCPUs (Intel Xeon).", "VASP, rVV10 single point with band energies (24 atoms, 96 k-points, bands at 136 k-points, spin-polarised): 20 min on 32 vCPUs (AMD EPYC).", "Together these used 93 vCPU-hours."]}}